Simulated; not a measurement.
{"formula": "TiTe2", "space_group": "P-3m1", "property": "each d shell's own U and V, and the gap and moments with them", "method": {"name": "linear response for U and V in r²SCAN, starting from the crystal as relaxed in r²SCAN+rVV10", "program": "dft", "settings": {"element": "Ti"}, "run_in": "r²SCAN+U+V", "as_run": ["The DFT code calculated U and V by linear response in r²SCAN, without spin and with no atom moved, and repeated that until they were self-consistent."], "by_quantity": ["band gap: r²SCAN with its own U and V"], "in_general": "U, the repulsion within a d shell, and V, that with the ligands' p shells, come from their occupations' response to shifted levels, self-consistently in r²SCAN, on the ground state's structure and magnetic order. A U belongs to its functional and orbitals, here the 2+ ions'. Gaps missed measured ones by 0.4 eV on average in chlorides, bromides and chalcogenides, and 1 in oxides. MnF₂'s is over 3 eV too narrow. The DFT code calculates the states, their responses and each U and V. Our own scripts take means, gaps and orbitals' shares from its outputs, and the middle of any V that it gives only as a range.", "caveats": ["U and V are calculated, but the orbitals on which they act were chosen here partly for giving gaps nearer to some measured ones, perhaps including this crystal's."]}, "notes": ["The DFT code calculated U and V by linear response in r²SCAN, without spin and with no atom moved, and repeated that until they were self-consistent."], "values": {"mean_U_by_linear_response_in_r²SCAN_in_eV": 5.37, "mean_V_to_the_ligands_by_linear_response_in_r²SCAN_in_eV": 0.37, "band_gap_by_r²SCAN+U+V_in_eV": 0.16, "band_gap_by_r²SCAN+U_with_its_own_U_and_no_V_in_eV": 0.14, "largest_moment_of_an_atom_by_r²SCAN+U+V_in_μB": 0}, "structure": {"cell": {"a": 3.78, "c": 6.622}, "sites": [["Ti", "1a", 0, 0, 0], ["Te", "2d", "1/3", "2/3", 0.2565]], "relaxed_in": "r²SCAN+rVV10", "starting_structure": "a measured one from the Crystallography Open Database"}, "notes_on_the_results": {"notes": ["U: Ti 5.37 eV. V: Ti–Te 0.37 eV at 2.77 Å.", "Raising the d levels of one Ti atom drives electrons out of its shell at 0.587 per eV with the potential held, and at 0.146 once the other electrons have responded. U is roughly the difference of those two rates' reciprocals.", "Occupations of the natural d orbitals, out of 1: Ti, 2.23 electrons, 0.45 × 2, 0.07 × 3 of each spin.", "Band gap: U and V give 0.16 eV, the same U alone gives 0.14 eV, and plain r²SCAN gives none.", "Within 0.3 eV of the k-mesh's band edges, the valence band is 98% Te p, and the conduction band 85% Ti d. Here d is counted on the 2+ ions' orbitals."]}, "run_times": {"this_calculation": ["r²SCAN+U+V self-consistent Hubbard parameters by DFPT with ground states and bands (3 atoms, 24 k-points, 36-point q-mesh): 3.1 min on 4 vCPUs (AMD EPYC)."]}}